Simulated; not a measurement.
{"title": "the dangling bond of (*Si)₂(*SiH)Si• taking F from C₂F₆, on Si(100)-(2×1), with one H on each dimer atom", "sort": "a dangling bond's halogenation", "process": "chemical etching, by neutral molecules or atoms in a vacuum, with no ions, light or solvent", "equation": "(*Si)₂(*SiH)Si• + C₂F₆(g) → (*Si)₂(*SiH)SiF + CF₃(CF₂)(g)", "notation": "A star marks an atom that is bound to the rest of the solid, a dot a dangling bond, and (g) one molecule or atom in the gas.", "surface": "Si(100)-(2×1), with one H on each dimer atom. On the reacting Si atom, H was taken off, which leaves a dangling bond.", "molecules": ["C₂F₆, hexafluoroethane"], "series": [{"series": "A dangling bond takes a halogen from a molecule (the surface: Si(100)-(2×1), with one H on each dimer atom; the site: 1; the atom's end groups: none; the atom's bonds to the solid: 3)", "what_changes": "the etchant", "here": "C₂F₆"}, {"series": "A dangling bond takes a halogen from a molecule (the etchant: C₂F₆; the atom's end groups: none; the atom's bonds to the solid: 3)", "what_changes": "the surface and its site", "here": "Si(100)-(2×1), with one H on each dimer atom; site 1; (*Si)₂(*SiH)Si"}], "method": {"slab": "The slab was cut from the bulk crystal, with 7 atomic layers and an H-capped back. The lowest 2 layers and their H are held. For this record DFT relaxed all but the 32 held atoms of the slab's 79 (Si₅₆H₂₃), in a periodic cell of 10.87 by 10.87 Å at 90° (1.18 nm²) that is 27.5 Å high. The cell's sides and the held atoms' places were set beforehand, with our DFT code, another plane-wave PAW code.", "dft": "Plane-wave PAW DFT in VASP 6.6.1, with a cutoff of 500 eV, a 2×2 mesh of k-points shifted from Γ by 0.5 and 0.5 of a step, Gaussian smearing of 0.01 eV and a dipole correction. Each gas is one molecule in a box, at the same cutoff. The PAW datasets are VASP's C_GW_new, F_GW_new, H_GW and Si, whose projectors are applied in real space on slabs. Structures were converged on r²SCAN+rVV10's own forces, to 0.03 eV/Å unless a doubt says otherwise, by our optimiser, in which a learned potential only chooses the next point. Each energy is then a single point from a fresh start, with its total moment held at a whole number. Where a closed shell on a slab had orbitals that polarise easily, or a narrow gap, a start with opposed moments was tried too, and a triplet if that won, if the gap was narrow or, in r²SCAN+rVV10, if one atom had filled and empty levels close together. A molecule with a small gap was tried at other total moments. Other methods began from r²SCAN+rVV10's moments, and on a slab kept an open shell's total. The lowest state is given, and that search can miss a lower one. The values in HSE06-D3(BJ), rev-vdW-DF2 and RPBE are such single points on r²SCAN+rVV10's structures, and not those methods' own minima or saddles. RPBE has no dispersion term, so can put a state that dispersion binds, as it does a large adsorbed molecule, far too high. Short launches in RPBE start each run, seed its spins, and print the charges of r²SCAN+rVV10's orbitals, which they then hold still. Their energies and forces, of which VASP can warn, aren't used. HSE06's exact exchange is on VASP's coarser grid (PRECFOCK = Fast), which by an estimate puts about 1% of such cases off by 0.02 to 0.05 eV, or over 10% of a small value.", "search": "Paths were searched with the potential PET-MAD (PET-MAD-S 1.6, learned from r²SCAN without spin), with D3(BJ) added. From 1 choice of reacting atoms it relaxed 112 poses with the bonds half made, tried to climb from 16 of them to saddles, and drove the bonds from 10 other starts, and found 22 paths, repeats included. 3 of the lowest paths were then tried in DFT. The record gives one that runs downhill from the gas if there is one, and otherwise the lowest, preferring those without side reactions. Each saddle has a negative curvature in DFT, and was followed down on both sides. A lower path, or another reaction altogether, may exist. Any barrier between the gas and the path's start wasn't searched for in DFT. Beside those counts, a second search from 35 new starts, with another learned potential, offered DFT one further path. The path that is given came from it. The lowest product was also sought by a second search, from new starts.", "clusters": "A value “on a cluster” is the slab's in HSE06-D3(BJ), plus the named method's less HSE06-D3(BJ)'s on C2H9F6Si4, which is cut from each structure around the reacting atoms, with H on its 8 cut bonds. A gas is its own cluster. Those runs are PySCF's, all-electron and scalar-relativistic (X2C), with density fitting and no counterpoise correction. The functionals are in x2c-TZVPPall with added diffuse functions, and the VV10 and rVV10 terms are evaluated on densities that were converged without them. Whatever the cluster leaves out, such as most of a molecule's binding by dispersion, stays the hybrid's. As a test of the cut, the change from r²SCAN+rVV10 to HSE06-D3(BJ) in the barrier differs by 0.03 eV between cluster and slab, or 3% of that value. In six steps of deposition, ωB97M-V's values on a cluster lay a mean 0.07 eV (6%) from its values on the whole slab in our DFT code, mostly binding more, and 0.19 eV (25%) for one adsorption.", "zero_point_terms": "They are harmonic, from the vibrations of 13 atoms at and around the reacting bonds, with all the others held. DFT's are from central differences of 0.03 Å, which soften the turning of an X–H, so that a free H₂'s or HF's reads up to about 200i cm⁻¹. "}, "known_errors": ["For five abstractions of H from silanes and germane by H or Br atoms in the gas, whose measured activation energies are 0.03 to 0.22 eV, r²SCAN+rVV10 and HSE06-D3(BJ) gave no barrier, and CCSD(T) on r²SCAN+rVV10's paths was 67% too low, so all missed our mark. These checks, and any counts of repeated searches, are from calculations in our DFT code, another code. The quickest 26 of 28 steps that were searched afresh in both codes had the same sort of outcome, though in one a search found only a part of the path. Their r²SCAN+rVV10 barriers and other energies differed by a mean 0.018 eV (under 2%), and by at most 0.05 eV but for two reaction energies (0.13 and 0.28 eV), whose searches probably found different products. The other 2 weren't compared.", "In a random 44 steps with a whole barrier, a harder search from another seed moved that by a mean 0.04 eV (3%), and lowered no highest saddle by over 0.05 eV, but in two it found only a barrier 0.3 or 0.5 eV (5 or 48%) higher. Of eight with a partial or stray path, it lowered one by 1.05 eV (75% of those barriers' mean). Of 11 with no barrier, it gave a saddle in one. ", "Energies are electronic ones, extrapolated to no smearing, with no zero-point, thermal or entropy terms and no spin–orbit coupling. They hold for this slab and coverage, and the slab's size wasn't varied for this case."], "doubts": ["Semilocal DFT spreads an unpaired electron too widely, which usually lowers a radical's barriers, and can remove them.", "This is the flat monohydride, whereas a wafer that was last cleaned in HF is rougher and richer in H."], "reacting_bonds": {"mechanism_searched": "The reacting Si atom takes F from the molecule, whose rest leaves as a radical.", "site_and_mechanism": "directly", "bonds_to_form": ["Si49–F80"], "bonds_to_break": ["F80–C81"]}, "outcome": "One saddle was found on the path.", "values": [{"quantity": "barrier", "definition": "The energy of the saddle less that of the adsorbed complex. The path itself starts 0.11 eV above the latter, and no barrier between those two was calculated.", "eV": {"r²SCAN+rVV10": 1.15, "HSE06-D3(BJ)": 1.39, "rev-vdW-DF2": 0.92, "RPBE": 0.91, "ωB97M-V on a cluster": 1.48}, "agreement": "The slab's 3 methods with dispersion span 0.47 eV, or 41% of r²SCAN+rVV10's value.", "zero_point_term_to_add_eV": {"r²SCAN+rVV10": -0.08}}, {"quantity": "saddle's energy from the gas", "definition": "The energy of the saddle less that of the reactants apart. It's negative where the saddle lies below the gas's level.", "eV": {"r²SCAN+rVV10": 0.89, "HSE06-D3(BJ)": 1.18, "rev-vdW-DF2": 0.69, "RPBE": 1.08, "ωB97M-V on a cluster": 1.28}, "agreement": "The slab's 3 methods with dispersion agree on the sign, and span 0.49 eV, or 55% of r²SCAN+rVV10's value. RPBE, without dispersion, has the same sign as r²SCAN+rVV10.", "zero_point_term_to_add_eV": {"r²SCAN+rVV10": -0.06}}, {"quantity": "reverse barrier", "definition": "The energy of the saddle less that of the path's end.", "eV": {"r²SCAN+rVV10": 1.62, "HSE06-D3(BJ)": 1.75, "rev-vdW-DF2": 1.33, "RPBE": 1.45, "ωB97M-V on a cluster": 1.92}, "agreement": "The slab's 3 methods with dispersion span 0.42 eV, or 26% of r²SCAN+rVV10's value.", "zero_point_term_to_add_eV": {"r²SCAN+rVV10": -0.01}}, {"quantity": "largest rise", "definition": "Each method's own largest rise from one state to a later one, between the reactants and the products, among the states that it calculated. In r²SCAN+rVV10 it's from the adsorbed complex to the saddle.", "eV": {"r²SCAN+rVV10": 1.15, "HSE06-D3(BJ)": 1.39, "rev-vdW-DF2": 0.92, "RPBE": 1.08, "ωB97M-V on a cluster": 1.48}, "agreement": "The slab's 3 methods with dispersion span 0.47 eV, or 41% of r²SCAN+rVV10's value.", "zero_point_term_to_add_eV": {"r²SCAN+rVV10": -0.08}}, {"quantity": "adsorption energy", "definition": "The energy of the adsorbed complex less that of the reactants apart. It's negative where the gas binds, before it reacts. Only places near the reacting sites were searched.", "eV": {"r²SCAN+rVV10": -0.26, "HSE06-D3(BJ)": -0.2, "rev-vdW-DF2": -0.23, "RPBE": 0.18, "ωB97M-V on a cluster": -0.2}, "agreement": "The slab's 3 methods with dispersion agree on the sign, and span 0.06 eV, or 23% of r²SCAN+rVV10's value. RPBE, without dispersion, has the opposite sign to r²SCAN+rVV10.", "zero_point_term_to_add_eV": {"r²SCAN+rVV10": 0.02}}, {"quantity": "reaction energy", "definition": "The energy of the products apart less that of the reactants apart. It's negative where the step releases energy. The surface after was relaxed from this path's end, and may not be in its lowest form.", "eV": {"r²SCAN+rVV10": -0.49, "HSE06-D3(BJ)": -0.37, "rev-vdW-DF2": -0.43, "RPBE": -0.51, "ωB97M-V on a cluster": -0.43}, "agreement": "The slab's 3 methods with dispersion agree on the sign, and span 0.12 eV, or 24% of r²SCAN+rVV10's value. RPBE, without dispersion, has the same sign as r²SCAN+rVV10.", "zero_point_term_to_add_eV": {"r²SCAN+rVV10": -0.05}}, {"quantity": "reaction energy before anything leaves", "definition": "The energy of the path's end less that of the reactants apart.", "eV": {"r²SCAN+rVV10": -0.73, "HSE06-D3(BJ)": -0.56, "rev-vdW-DF2": -0.64, "RPBE": -0.37, "ωB97M-V on a cluster": -0.64}, "agreement": "The slab's 3 methods with dispersion agree on the sign, and span 0.17 eV, or 23% of r²SCAN+rVV10's value. RPBE, without dispersion, has the same sign as r²SCAN+rVV10.", "zero_point_term_to_add_eV": {"r²SCAN+rVV10": -0.05}}, {"quantity": "desorption energy of what leaves", "definition": "The energy of the products apart less that of the path's end. It includes the surface's relaxation afterwards, and no barrier to it was searched for.", "eV": {"r²SCAN+rVV10": 0.24, "HSE06-D3(BJ)": 0.19, "rev-vdW-DF2": 0.21, "RPBE": -0.14, "ωB97M-V on a cluster": 0.21}, "agreement": "The slab's 3 methods with dispersion agree on the sign, and span 0.05 eV, or 21% of r²SCAN+rVV10's value. RPBE, without dispersion, has the opposite sign to r²SCAN+rVV10.", "zero_point_term_to_add_eV": {"r²SCAN+rVV10": 0.0}}], "rate_constants": {"about": "log₁₀ of rates in s⁻¹ over one saddle at one site, by harmonic transition-state theory. Each takes its method's energies, and r²SCAN+rVV10's quantum vibrations of the atoms that the zero-point terms cover, with those under 50 cm⁻¹ raised to that. The spread is that of the methods with dispersion. It isn't the whole error, since tunnelling, other paths, anharmonic motion and the other atoms' entropy are left out. None is given where a barrier is too low for the theory, or from a molecule that the method binds by under 3kT. They haven't been checked against measurements, and aren't rates of growth or etching.", "tables": [{"of": "From the gas over the saddle. It's for a free site and an ideal gas at 1 Torr, and holds while adsorbed molecules mostly desorb again. None is given where they would mostly fill the site.", "rates": [{"celsius": 25, "log10_per_second": {"r²SCAN+rVV10": -13.0, "HSE06-D3(BJ)": -18.0, "rev-vdW-DF2": -9.7, "RPBE": -16.3, "ωB97M-V on a cluster": -19.7}, "spread_in_decades": 10.0}, {"celsius": 250, "log10_per_second": {"r²SCAN+rVV10": -6.4, "HSE06-D3(BJ)": -9.2, "rev-vdW-DF2": -4.5, "RPBE": -8.3, "ωB97M-V on a cluster": -10.2}, "spread_in_decades": 5.7}, {"celsius": 600, "log10_per_second": {"r²SCAN+rVV10": -2.6, "HSE06-D3(BJ)": -4.3, "rev-vdW-DF2": -1.5, "RPBE": -3.7, "ωB97M-V on a cluster": -4.9}, "spread_in_decades": 3.4}]}, {"of": "From the adsorbed complex over the saddle. The molecule can desorb instead, so this doesn't rank gases by how readily they react.", "rates": [{"celsius": 25, "log10_per_second": {"r²SCAN+rVV10": -5.1, "HSE06-D3(BJ)": -9.2, "rev-vdW-DF2": -1.3, "RPBE": null, "ωB97M-V on a cluster": -10.8}, "spread_in_decades": 9.5}, {"celsius": 250, "log10_per_second": {"r²SCAN+rVV10": 2.9, "HSE06-D3(BJ)": 0.5, "rev-vdW-DF2": 5.1, "RPBE": null, "ωB97M-V on a cluster": -0.4}, "spread_in_decades": 5.5}, {"celsius": 600, "log10_per_second": {"r²SCAN+rVV10": 7.2, "HSE06-D3(BJ)": null, "rev-vdW-DF2": null, "RPBE": null, "ωB97M-V on a cluster": null}}]}, {"of": "Backwards from the path's end over the saddle. The molecule can desorb instead, so this doesn't rank gases by how readily they react.", "rates": [{"celsius": 25, "log10_per_second": {"r²SCAN+rVV10": -15.0, "HSE06-D3(BJ)": -17.1, "rev-vdW-DF2": -10.0, "RPBE": null, "ωB97M-V on a cluster": -20.1}, "spread_in_decades": 10.1}, {"celsius": 250, "log10_per_second": {"r²SCAN+rVV10": -3.3, "HSE06-D3(BJ)": -4.5, "rev-vdW-DF2": -0.5, "RPBE": null, "ωB97M-V on a cluster": -6.2}, "spread_in_decades": 5.7}, {"celsius": 600, "log10_per_second": {"r²SCAN+rVV10": 2.9, "HSE06-D3(BJ)": null, "rev-vdW-DF2": null, "RPBE": null, "ωB97M-V on a cluster": null}}]}]}, "notes": ["A separate search over sites and conformers found no product of this equation alone that lies more than 0.05 eV below this path's."], "states": {"about": "All of these are r²SCAN+rVV10's, unless a key names another method. An atom's number is its place in the cell, and a bonded neighbour is any atom within about 1.3 times the sum of the covalent radii, which at a saddle can be a mere contact. Energies count from the surface before the step, with any arriving gas far away. An imaginary wavenumber is from DFT's curvature along a direction that the optimiser's model gave, so its size is roughly a lower limit. Stiff vibrations are the harmonic ones above 1300 cm⁻¹, of the atoms around the reacting bonds alone. An atom's moment is that within its Voronoi cell. A slab's gap and edges are those of the whole thin slab at its k-points, surface states and underside included, so they aren't the material's own. Those points omit Γ, so they can overstate even the slab's gap, and serve only to compare states. Where a molecule has no bound empty level, its LUMO is a state of its box. The dipole is the whole cell's, and is positive where its positive end is on top. Bader's charges are left out where their basins were doubtful, and on a slab with covalent bonds between like atoms, where their signs can mislead. Hirshfeld's are on another scale, and are usually several times smaller. ", "in_order": [{"state": "the surface before the step", "is": "a minimum", "stiff_vibrations_per_cm": [2159], "bonded_neighbours_Å": {"Si49": "Si48 2.34, Si41 2.34, Si52 2.40"}, "hirshfeld_charges_e": {"Si49": 0.01}, "moments_muB": {"cell": 1.0, "Si49": 0.67}, "gap_eV": {"r²SCAN+rVV10": 1.12, "HSE06-D3(BJ)": 1.47}, "band_edges_from_the_vacuum_eV": {"r²SCAN+rVV10": {"highest_filled": -5.1, "lowest_empty": -3.97}, "HSE06-D3(BJ)": {"highest_filled": -5.29, "lowest_empty": -3.82}}, "dipole_e_Å": 0.03}, {"state": "the arriving gas", "is": "a molecule of C₂F₆", "lengths_Å": {"F80–C81": 1.33}, "stiff_vibrations_per_cm": [1395], "bonded_neighbours_Å": {"F80": "C81 1.33", "C81": "F80 1.33, F83 1.33, F82 1.33, C84 1.55"}, "hirshfeld_charges_e": {"F80": -0.08, "C81": 0.25}, "homo_lumo_gap_eV": {"r²SCAN+rVV10": 9.82, "HSE06-D3(BJ)": 10.63}}, {"state": "the adsorbed complex", "is": "a minimum off the path, the lowest that was found with the gas whole, which may lie at another site", "energy_eV": -0.26, "lengths_Å": {"F80–C81": 1.33, "F85–Si48": 3.55, "F85–Si45": 3.55}, "stiff_vibrations_per_cm": [1394, 2158], "bonded_neighbours_Å": {"Si45": "Si38 2.35, Si54 2.36, Si53 2.36, Si33 2.38", "Si48": "Si49 2.34, Si36 2.35, Si56 2.36, Si33 2.38", "F80": "C81 1.33", "C81": "F80 1.33, F82 1.33, F83 1.33, C84 1.55", "F85": "C84 1.34"}, "hirshfeld_charges_e": {"Si45": -0.01, "Si48": -0.01, "F80": -0.08, "C81": 0.25, "F85": -0.06}, "moments_muB": {"cell": 1.0, "Si49": 0.63}, "gap_eV": {"r²SCAN+rVV10": 1.12, "HSE06-D3(BJ)": 1.47}, "dipole_e_Å": 0.06}, {"state": "the path's start", "is": "a minimum", "energy_eV": -0.15, "lengths_Å": {"Si49–F80": 3.72, "F80–C81": 1.33}}, {"state": "the saddle", "is": "a saddle", "energy_eV": 0.89, "lengths_Å": {"Si49–F80": 2.07, "F80–C81": 1.68}, "angles_deg": {"C81–F80–Si49": 172}, "imaginary_wavenumber_per_cm": 701, "stiff_vibrations_per_cm": [1348, 2154], "bonded_neighbours_Å": {"Si49": "F80 2.07, Si48 2.33, Si41 2.33, Si52 2.39", "F80": "C81 1.68, Si49 2.07", "C81": "F82 1.31, F83 1.31, F80 1.68, C84 1.52"}, "hirshfeld_charges_e": {"Si49": 0.08, "F80": -0.16, "C81": 0.23}, "moments_muB": {"cell": 1.0, "Si49": 0.34, "C81": 0.28}, "gap_eV": {"r²SCAN+rVV10": 0.76, "HSE06-D3(BJ)": 1.03}, "dipole_e_Å": 0.13}, {"state": "the path's end", "is": "a minimum", "energy_eV": -0.73, "lengths_Å": {"Si49–F80": 1.62, "F80–C81": 2.94}, "stiff_vibrations_per_cm": [1388, 2158], "bonded_neighbours_Å": {"Si49": "F80 1.62, Si48 2.35, Si41 2.36, Si52 2.41", "F80": "Si49 1.62", "C81": "F82 1.32, F83 1.32, C84 1.51"}, "hirshfeld_charges_e": {"Si49": 0.18, "F80": -0.2, "C81": 0.16}, "moments_muB": {"cell": 1.0, "C81": 0.73}, "gap_eV": {"r²SCAN+rVV10": 1.65, "HSE06-D3(BJ)": 2.08}, "dipole_e_Å": -0.09}, {"state": "the surface after the step", "is": "a minimum", "lengths_Å": {"Si49–F80": 1.62}, "stiff_vibrations_per_cm": [2160], "bonded_neighbours_Å": {"Si49": "F80 1.62, Si41 2.35, Si48 2.35, Si52 2.41", "F80": "Si49 1.62"}, "hirshfeld_charges_e": {"Si49": 0.18, "F80": -0.2}, "gap_eV": {"r²SCAN+rVV10": 1.65, "HSE06-D3(BJ)": 2.09}, "band_edges_from_the_vacuum_eV": {"r²SCAN+rVV10": {"highest_filled": -5.44, "lowest_empty": -3.79}, "HSE06-D3(BJ)": {"highest_filled": -5.7, "lowest_empty": -3.61}}, "dipole_e_Å": -0.09}, {"state": "the leaving gas", "is": "a molecule of C₂F₅", "stiff_vibrations_per_cm": [1388], "bonded_neighbours_Å": {"C81": "F82 1.32, F83 1.32, C84 1.51"}, "hirshfeld_charges_e": {"C81": 0.15}, "moments_muB": {"molecule": 1.0, "C81": 0.74}, "homo_lumo_gap_eV": {"r²SCAN+rVV10": 3.37, "HSE06-D3(BJ)": 4.39}}]}, "structures": {"about": "Positions in Å of the reacting groups and the atoms that hold them, with the vacuum along +z. The minima and saddles are r²SCAN+rVV10's. The slab is periodic in its plane, so two bonded atoms may be printed a cell apart.", "the path's start": "Si41 4.15 6.73 13.72; Si48 1.42 4.00 13.72; Si49 3.24 4.91 14.88; Si52 4.94 3.22 14.93; F80 1.83 6.29 18.04; C81 1.39 6.95 19.11; F82 1.62 6.22 20.20; F83 0.08 7.16 18.98; C84 2.14 8.30 19.22; F85 1.94 9.03 18.12; F86 3.44 8.09 19.37; F87 1.68 8.98 20.27", "the saddle": "Si41 4.15 6.73 13.72; Si48 1.42 4.00 13.71; Si49 3.24 4.91 14.85; Si52 4.93 3.22 14.93; F80 2.61 5.50 16.74; C81 1.94 6.09 18.16; F82 2.20 5.19 19.08; F83 0.66 6.18 17.92; C84 2.63 7.42 18.39; F85 2.48 8.21 17.32; F86 3.93 7.23 18.62; F87 2.09 8.05 19.45", "the path's end": "Si41 4.15 6.73 13.73; Si48 1.43 4.00 13.71; Si49 3.24 4.90 14.91; Si52 4.95 3.20 14.93; F80 2.84 5.25 16.44; C81 1.89 6.80 18.75; F82 2.05 6.61 20.05; F83 0.61 6.88 18.43; C84 2.74 7.92 18.20; F85 2.57 8.03 16.87; F86 4.02 7.68 18.46; F87 2.41 9.10 18.75"}, "run_times": ["search for the step's paths with the learned potential PET-MAD and D3(BJ) (87 atoms): 937 s on 16 vCPUs (AMD EPYC).", "starts for a second search with the learned potential PET-MAD and D3(BJ) (87 atoms): 251 s on 8 vCPUs (AMD EPYC).", "searches for saddles and their ends with a learned potential, and not DFT (87 atoms): 34 s on one shared H100.", "single points on a second search's paths with the learned potential PET-MAD and D3(BJ) (87 atoms): 136 s on 4 vCPUs (AMD EPYC).", "search for the lowest product with the learned potential PET-MAD and D3(BJ) (87 atoms): 146 s on 16 vCPUs (AMD EPYC).", "first guesses at the step's saddles with the learned potential PET-MAD and D3(BJ) (87 atoms): 351 s on 16 vCPUs (AMD EPYC).", "relaxations with a learned potential, and not DFT (80 atoms): 13 s on one shared H100.", "checks of the proposed structures with the learned potential PET-MAD and D3(BJ) (87 atoms): 48 s on 8 vCPUs (AMD EPYC).", "single points of a molecule or a capped cluster in HSE06-D3(BJ), ωB97M-V, r²SCAN+rVV10, in a triple-zeta basis, in PySCF, 4 runs (7 to 14 atoms): 69 to 185 s each on 8 vCPUs (AMD EPYC, Intel Xeon).", "single points of a molecule or a capped cluster in HSE06-D3(BJ), ωB97M-V, r²SCAN+rVV10, in a triple-zeta basis, in PySCF, 3 runs (21 atoms): 451 to 535 s each on 16 vCPUs (AMD EPYC, Intel Xeon)."]}